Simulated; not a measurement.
{"formula": "NaCuSnS3", "space_group": "P2_1/m", "property": "orbital make-up of the electronic states", "method": {"name": "r²SCAN, with Löwdin's projections of the states", "program": "our DFT code", "known_error": "In our tests on 61 crystals, our DFT code and VASP agreed within 0.05 eV on a centre and 1 point on a share nine times in ten, but another choice of orbitals often changes a share by 10 to 60% of itself, and typically moves a centre by 0.1 eV, or by 0.3 for an early metal's d and 0.7 for a metal's p."}, "notes": ["Our DFT code projects the states on free atoms' orbitals, made orthogonal by Löwdin's method, and our own script averages over energy, so counts and shares are approximate.", "A shell's centre is the mean energy of the middle 80% of its filled states, over all its element's atoms, and its marks are the means around their 10% and 90% points. Its count includes its share of the bonds, so a formally empty shell has one too.", "Energies are from the valence-band top, and states are counted down to −12 eV, or −17 for Sn 5s, Sn 5p and S 3p. A shell may have gaps between its marks, so its centre is a mean and needn't be a level. Weight in a distant band can pull a mark far out, and the centre too.", "The shares of the highest filled and the lowest empty state are means over any states that are degenerate with them. Those within 0.3 eV can differ, since a flatter band nearby can outweigh that state.", "The rest of the states lies in shells that aren't named, such as most elements' outer s, or in no orbital, as between the atoms. Most metals' empty p shells aren't projected on, so their neighbours' counts and shares take in part of that weight.", "These states are calculated without spin–orbit coupling, which would split Sn 5p.", "The remaining notes are on the crystal's structure and ground state.", "r²SCAN puts Cu's and Ag's filled d levels too high, so such a compound's gap is typically 0.6 to 1.1 eV too narrow, and can close."], "values": {"filled_shells": {"Cu 3d": {"electrons_per_atom": 9.7, "centre_eV": -2.07, "lower_mark_eV": -4.0, "upper_mark_eV": -0.8}, "Sn 5s": {"electrons_per_atom": 1.2, "centre_eV": -8.72, "lower_mark_eV": -14.6, "upper_mark_eV": -4.6}, "Sn 5p": {"electrons_per_atom": 1.9, "centre_eV": null, "lower_mark_eV": null, "upper_mark_eV": -3.4}, "S 3p": {"electrons_per_atom": 4.8, "centre_eV": -3.57, "lower_mark_eV": -6.1, "upper_mark_eV": -1.3}}, "shares_within_0.3_eV_of_the_valence_band_top_percent": {"S 3p": 53, "Cu 3d": 43, "Sn 5s": 1, "the rest": 2}, "shares_within_0.3_eV_of_the_conduction_band_bottom_percent": {"S 3p": 49, "Sn 5s": 33, "Cu 3d": 5, "Sn 5p": 2, "the rest": 12}, "shares_of_the_highest_filled_state_percent": {"S 3p": 57, "Cu 3d": 42, "the rest": 1}, "shares_of_the_lowest_empty_state_percent": {"S 3p": 49, "Sn 5s": 36, "Cu 3d": 3, "Sn 5p": 1, "the rest": 11}}, "structure": {"cell": {"a": 7.217, "b": 3.809, "c": 9.841, "beta": 107.71}, "sites": [["Na", "2e", 0.165, 0.25, 0.1901], ["Cu", "2e", 0.903, 0.25, 0.4381], ["Sn", "2e", 0.3612, 0.25, 0.8263], ["S", "2e", 0.0065, 0.25, 0.681], ["S", "2e", 0.5704, 0.25, 0.325], ["S", "2e", 0.7119, 0.25, 1.0007]], "relaxed_in": "r²SCAN", "starting_structure": "a calculated one from the Alexandria database"}, "ground_state": {"method": "r²SCAN", "program": "our DFT code", "energy_above_hull_meV_per_atom": 49, "magnetic_order": "none"}, "notes_on_the_results": {"notes": ["Part of Sn 5p lies far down, among the s bands, which pull its lower mark down to −13.9 eV, and can pull its centre too, which comes out at −7.04 eV, so neither is given as a value."]}, "run_times": {"this_property": ["Our DFT code, r²SCAN single point with density of states (12 atoms, 120 k-points, 720-point k-mesh for the density of states): 14 s on 16 vCPUs (AMD EPYC)."]}}